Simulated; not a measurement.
{"formula": "Tl2TmNpSe4", "space_group": "P2/m", "property": "magnetic ground state among collinear orders", "method": {"name": "r²SCAN+rVV10", "program": "Our DFT code, and our DFT code for spin–orbit coupling", "known_error": "On compounds of Ce, Yb and the actinides in our tests, it told rightly whether a magnet has a net moment or is an antiferromagnet in 29 of 41, and gave moments to 30 of 43 that have no magnetic order."}, "notes": ["The moments are spins alone, and a site's is that within a sphere whose radius is about 0.4 of its atom's shortest bond.", "The values with spin–orbit coupling rest on a further run, with no atom moved and the spins started along c. All the others leave it out. A small change in an actinide's spin doesn't show that the coupling matters little.", "Tm is calculated as trivalent, with its 4f electrons held in the core, so their moment and levels are left out. Its PAW file is pslibrary's, regenerated with an added f projector that was set by agreement with VASP.", "Tm's empty 4f level may really lie below the conduction band, and narrow the gap.", "A partly filled 5f shell has several states in r²SCAN, and a calculation can end in one that is up to 0.1 eV per atom above the lowest, with another gap and another ranking of the magnetic orders.", "The moments on neptunium are the spins alone, without the orbital moment, which opposes the spin and is usually as large or larger. The real moments on neptunium, and their order, may be quite different, or they may vanish.", "r²SCAN puts the filled 5f levels of neptunium too high and the empty ones too low, so the real gap may be much wider than r²SCAN's.", "With spin–orbit coupling a gap in r²SCAN+rVV10 is usually too narrow, so it needn't be nearer the real one than the gap without."], "caution": "Some of these results are doubtful; see the notes after them.", "structure": {"cell": {"a": 7.238, "b": 4.165, "c": 8.027, "beta": 107.38}, "sites": [["Tl", "1a", 0, 0, 0], ["Tl", "1e", 0.5, 0.5, 0], ["Tm", "1f", 0, 0.5, 0.5], ["Np", "1g", 0.5, 0, 0.5], ["Se", "2m", 0.2254, 0, 0.7041], ["Se", "2n", 0.2539, 0.5, 0.2918]], "relaxed_in": "r²SCAN+rVV10", "starting_structure": "a calculated one from the Alexandria database"}, "values": {"magnetic_order_without_4f_moments": "antiferromagnetic", "kind_of_order_is_decided_in_this_method": true, "net_moment_without_4f_moments_μB_per_formula_unit": 0.0, "site_moments_without_4f_moments_μB": {"Np": [3.69, -3.69]}, "with_spin_orbit": {"sizes_of_spin_moments_without_4f_moments_μB": {"Np": 3.55}}, "without_it_on_the_same_k_points": {"sizes_of_spin_moments_without_4f_moments_μB": {"Np": 3.7}}, "list_of_orders": [{"order": "the ground state's order (spins opposed in none of the Np–Np pairs at 4.16 Å, all at 7.24 Å and none at 8.03 Å)", "energy_meV_per_magnetic_atom": -0.9}, {"order": "spins opposed in none of the Np–Np pairs at 4.16 Å, all at 7.24 Å and all at 8.03 Å", "energy_meV_per_magnetic_atom": -0.8}, {"order": "spins opposed in none of the Np–Np pairs at 4.16 Å, none at 7.24 Å and all at 8.03 Å", "energy_meV_per_magnetic_atom": -0.8}, {"order": "parallel spins", "energy_meV_per_magnetic_atom": 0}, {"order": "spins opposed in all of the Np–Np pairs at 4.16 Å, none at 7.24 Å and all at 8.03 Å", "energy_meV_per_magnetic_atom": 4.0}]}, "ground_state": {"method": "r²SCAN+rVV10", "program": "Our DFT code, and our DFT code for spin–orbit coupling", "energy_above_hull_meV_per_atom": 7}, "notes_on_the_results": {"notes": ["By their coarse meshes of k-points, the list's energies can be several meV off.", "Spins are parallel out to 4.16 Å, and opposed in all of the Np–Np pairs at 7.24 Å and in none at 8.03 Å. The spins form alternating (100) layers, 6.9 Å apart.", "This is the lowest state found from nine collinear starts. The list's distances and energies, per Np, are from rougher runs with fewer k-points, on the structure relaxed from parallel spins. With the full k-points, and relaxed only where that promised a gain, this state lies 1.2 meV per Np below parallel spins. Relaxing this order promised next to no gain, so its structure is the one to which the parallel start relaxed. The list leaves out further states, from +4.7 up.", "The earlier builds can't add it with PAW files that hold 4f electrons in the core. The runs started from the ground state's moments, but not from its filling of the f orbitals, and may have ended in another. The two runs' gaps are 0.83 eV with the coupling and 1.06 eV without it. The gap with the coupling is given as it stands, so its difference from the ground state's own gap includes the change of PAW data. The run with the coupling was started afresh, and also from the state without it. They ended up to 2.3 meV per atom apart, and the lowest is given, though there may be lower states. The spins' common axis was held where it started, and another may be lower in energy."]}}